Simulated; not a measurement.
{"formula": "CaAg2IrF8", "space_group": "P2/m", "property": "Bader charges", "method": {"name": "r²SCAN, with Bader's analysis of the density", "program": "our DFT code", "known_error": "In our tests on over 100 crystals, our DFT code's and VASP's mean charges of an element differed by 0.01 e in the median, and by about 0.3 e at most, in perchlorates, where our DFT code's match a calculation with all the electrons."}, "notes": ["Sites are numbered by element in the order of the structure's list, and are given only where an element's atoms differ by 0.05 e or more.", "A Bader charge is not an oxidation state: in a salt it's usually smaller, and in an alloy it also counts how the atoms share the space.", "Our own script averages the atoms' charges, and gives any maximum of the density on a bond between two like atoms of a non-metal or metalloid to those atoms.", "Electrons between the atoms, as in an electride, count as an atom's unless the density has a maximum there.", "The values leave out spin–orbit coupling.", "The remaining notes are on the crystal's structure and ground state.", "Without a U, r²SCAN can turn an insulating oxide or halide with moments into a metal.", "The magnetic orders were compared without spin–orbit coupling, which is strong on Ir, and can change which is lowest.", "r²SCAN can give a metal moments that are too large, or that the real one lacks, and can choose the wrong order."], "caution": "The crystal's structure or ground state is in some doubt; see the notes after the results.", "structure": {"cell": {"a": 4.174, "b": 7.189, "c": 5.612, "beta": 96.53}, "sites": [["Ag", "2i", 0, 0.2502, 0], ["Ca", "1g", 0.5, 0, 0.5], ["Ir", "1h", 0.5, 0.5, 0.5], ["F", "2m", 0.0252, 0, 0.2651], ["F", "2n", 0.1004, 0.5, 0.2867], ["F", "4o", 0.4205, 0.2855, 0.7083]], "relaxed_in": "r²SCAN", "starting_structure": "a calculated one from the Alexandria database"}, "values": {"mean_charges_e": {"Ag": 0.89, "Ca": 1.71, "Ir": 2.03, "F": -0.69}, "charges_of_unlike_sites_e": {"F1": -0.78, "F2": -0.62, "F3": -0.68}, "mean_basin_volumes_Å3": {"Ag": 18.6, "Ca": 12.2, "Ir": 12.7, "F": 13.1}}, "ground_state": {"method": "r²SCAN", "program": "our DFT code", "energy_above_hull_meV_per_atom": 54, "magnetic_order": "ferromagnetic", "kind_of_order_is_decided_in_this_method": false}, "notes_on_the_results": {"notes": ["The remaining notes are on the crystal's structure and ground state.", "The magnetic order is undecided, since the lowest states are too close to rank with confidence.", "The ground state's Fermi level lies about 0.4 eV below a gap of about 2.1 eV, with 1 hole between them for every 12 atoms."]}, "run_times": {"this_property": ["Our DFT code, r²SCAN single point with Bader charges (12 atoms, 576 k-points, spin-polarised): 66 s on 16 vCPUs (AMD EPYC)."]}}